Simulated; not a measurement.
{"step": "CH3N(C)CH3* → CH3N(C)CH2* + H*", "face": "Cu(111)", "about": "Part of a network of reactions for the thermal atomic layer deposition of Cu on itself. The slab was cut from the crystal at rev-vdW-DF2's lattice (a = 3.608 Å), and is 6.2 Å thick, with its lowest 50% of atoms held. In rev-vdW-DF2's tests of this slab with Cl, CO and an adatom, a finer k-mesh than the energies' moved an energy of adsorption by up to 0.02 eV (1.4%), a wider cell (where the site was the same) by 0.03 eV (2.2%), and more held layers by 0.04 eV (3.0%), where the percentages are of those energies' mean size.", "method": "Plane-wave PAW DFT in our DFT code. rev-vdW-DF2 made the structures and vibrations, from starts that learned potentials proposed, and r²SCAN+rVV10, optB88-vdW and RPBE are single points on those structures. optB88-vdW is close kin to rev-vdW-DF2, so their agreement shows little, and RPBE has no dispersion, so it binds large fragments too weakly. A star marks what is adsorbed. Each fragment is alone in its cell on a clean face, where a film that grows is crowded and rough. Energies are electronic, with no zero-point energy unless they say so. The slab is Cu64, with its lowest 32 atoms held, in a cell of 0.90 nm² by 25 Å, with a dipole correction. Its k-mesh is 2×2 shifted for structures and 4×4 shifted for energies, which are extrapolated from a Gaussian smearing of 0.2 eV. Each energy had a search for lower electronic states. rev-vdW-DF2's also tested for a magnet, and the other methods have spin only where it found one. Wavenumbers are with the slab held still, so by the reduced mass the stretch of a bond to one of its atoms is too low, by up to about half where that atom is much the lighter. Reactants and products are each at their lowest found, and apart, from runs that aren't among those timed here. Atoms count as bonded within 1.22 times the sum of their covalent radii plus 0.1 Å, and hollows of different stacking aren't told apart.", "search": "The learned potential PET-MAD began 18 scans and 40 guesses with the bonds half made, and refined the lowest, which it also tried at 24 other places. Another learned potential climbed from 32 copies of the lowest tops. DFT tried 3 of the lowest paths, and a lower one may exist. Moves between sites and conformers are taken to be faster than the step. One calculator jumped between all these structures, which is the likely cause of any warning on its trajectory's energy.", "known_errors": ["Against 15 barriers of small molecules on Ru, Rh, Ir and NiAl, derived from measurements (three are those of functionals that match molecular beams, one of them RPBE), the mean absolute error was 0.41 eV (46% of the mean size) in rev-vdW-DF2, 0.50 (55%) in r²SCAN+rVV10, 0.35 (39%) in optB88-vdW and 0.16 (18%) in RPBE. On average rev-vdW-DF2 put the 7 from the gas 0.56 eV (77%) too low, the 5 splittings on the surface 0.29 eV (31%) too low and the 3 recombinations 0.28 eV (22%) too high. In rev-vdW-DF2, 29 differences between them of over 0.2 eV (0.87 on average) were 58% off, and 86% had the right sign. So rev-vdW-DF2 missed our pass mark (0.2 eV and 25%, with differences under 50% off and 85% right in sign). RPBE met it. Trends between faces are barely tested. No measured case had a halogen, a precursor or a large ligand, or was on Mo or a silicide.", "A random 162 steps were searched again on PET-MAD alone, about three times as hard and from another seed. In rev-vdW-DF2 its top was over 0.1 eV lower (about 14% of a typical barrier) in 24, and that much higher in 11. Only 10 of the lower ones were converged saddles that lead to the products, and those were at most 0.5 eV lower.", "As a test of the program alone, VASP made r²SCAN+rVV10 single points on the same structures for 1099 steps of smaller fragments without spin. Its barriers differed from our DFT code's by a mean 0.004 eV (0.6% of their mean size), and by at most 0.03."], "outcome": "The top is a saddle that was converged on DFT's forces, with a negative curvature along its mode. DFT relaxations from its two sides gave the structures before and after it. Those could stop at 0.05 eV/Å, so either may be a shelf and no true minimum.", "top_above_the_reactants_eV": {"rev-vdW-DF2": 1.63, "r²SCAN+rVV10": 1.64, "optB88-vdW": 1.67, "RPBE": 1.88, "range": "0.25 eV, 15% of their mean size (0.04 eV without RPBE)"}, "reaction_energy_eV": {"rev-vdW-DF2": 1.12, "r²SCAN+rVV10": 1.08, "optB88-vdW": 1.16, "RPBE": 1.23, "range": "0.15 eV, 13% of their mean size (0.08 eV without RPBE)", "signs": "agree"}, "rates": {"about": "By transition-state theory, at kT/h over the highest in free energy of the top and the two sides, with no tunnelling, diffusion or count of equivalent paths. Where two fragments meet, a constant is per site, and is to be multiplied by both coverages. The adsorbate's atoms vibrate harmonically on a rigid slab, with imaginary modes and those under 50 cm⁻¹ raised to that, which understates the entropy of what is loosely bound.", "°C": [200, 300, 400], "forward": {"rev-vdW-DF2_zero_point_change_to_the_top_eV": -0.2, "rev-vdW-DF2_prefactor_over_the_top_at_300_°C_per_s": "4.2e+11", "log10_rate_constant_per_s": {"rev-vdW-DF2": [-3.7, -1.0, 0.9], "r²SCAN+rVV10": [-3.8, -1.1, 0.8], "optB88-vdW": [-4.1, -1.3, 0.7], "RPBE": [-6.4, -3.2, -1.0], "range": [2.7, 2.2, 1.9], "range_without_RPBE": [0.4, 0.3, 0.2]}}, "backward": {"rev-vdW-DF2_zero_point_change_to_the_top_eV": -0.06, "rev-vdW-DF2_prefactor_over_the_top_at_300_°C_per_s": "2.3e+12", "log10_rate_constant_per_s": {"rev-vdW-DF2": [7.5, 8.4, 9.0], "r²SCAN+rVV10": [7.0, 8.0, 8.7], "optB88-vdW": [7.5, 8.4, 9.0], "RPBE": [6.0, 7.1, 7.9], "range": [1.5, 1.3, 1.1], "range_without_RPBE": [0.5, 0.4, 0.3]}}}, "in_rev-vdW-DF2": {"apart": {"CH3N(C)CH3*": "C to 3 Cu", "CH3N(C)CH2*": "C to 3 Cu", "H*": "H to 3 Cu"}, "along_the_path": {"before": {"eV_against_the_top_on_the_structures_mesh": -1.62, "parting_C7–H9_Å": 1.1, "bonded": "C to 3 Cu"}, "top": {"eV_against_the_top_on_the_structures_mesh": 0.0, "parting_C7–H9_Å": 2.01, "bonded": "C to 3 Cu; H to 2 Cu"}, "after": {"eV_against_the_top_on_the_structures_mesh": -0.44, "parting_C7–H9_Å": 4.44, "bonded": "C to 3 Cu; H to 3 Cu"}}, "at_the_top": {"bonds_to_the_slab_Å": {"C1–Cu(s)": [1.92, 1.94, 1.98], "H9–Cu(s)": [1.73, 1.79]}, "own_bonds_Å": {"C1–N2": 1.37, "N2–C3": 1.48, "N2–C7": 1.35}, "bader_charge_e": -0.49, "bader_charges_e": {"C1": -0.09, "N2": -1.16, "C3": 0.3, "C7": 0.4}, "work_function_eV": {"clean": 5.02, "with_it": 3.97}, "d_band_centre_of_the_bonded_atoms_when_clean_eV": -2.44, "largest_move_of_a_slab_atom_Å": 0.24, "wavenumbers_cm-1": "516i 86 95 125 178 248 284 346 473 503 563 600 608 831 885 1006 1055 1069 1088 1251 1316 1383 1426 1430 1446 2929 3020 3058 3067 3175", "structure_Å": "C1 0.00 0.00 1.26; N2 0.68 -0.10 2.45; C3 0.61 -1.37 3.19; H4 1.44 -2.02 2.87; H5 -0.34 -1.86 2.96; H6 0.69 -1.17 4.27; C7 1.65 0.78 2.79; H8 2.25 0.55 3.68; H9 2.95 0.32 1.32; H10 1.56 1.80 2.45; Cu(s) 1.12 -0.89 -0.12; Cu(s) -0.13 1.48 0.05; Cu(s) -1.43 -0.84 0.24; Cu(s) 3.67 -0.77 0.10; Cu(s) 2.45 1.41 0.08"}}, "run_times": ["a search for a fragment's poses with the learned potential PET-MAD (74 atoms): 469 s on 16 vCPUs (Intel Xeon).", "a search for a step's saddles with the learned potential PET-MAD (74 atoms): 1,052 s on 16 vCPUs (Intel Xeon).", "rev-vdW-DF2 search for a saddle and its ends in our DFT code, with the learned potential PET-MAD choosing the steps (74 atoms): 812 s on 16 vCPUs (AMD EPYC).", "rev-vdW-DF2 relaxation of a slab in our DFT code (64 atoms): 33 s on 16 vCPUs (AMD EPYC).", "rev-vdW-DF2 single point on a slab in our DFT code, with a search for lower electronic states, 3 runs (64 to 74 atoms): 22 to 616 s each on 16 vCPUs (AMD EPYC, Intel Xeon).", "r²SCAN+rVV10 single point on a slab in our DFT code, with a search for lower electronic states, 2 runs (64 to 74 atoms): 210 to 234 s each on 16 vCPUs (AMD EPYC).", "optB88-vdW single point on a slab in our DFT code, with a search for lower electronic states, 2 runs (64 to 74 atoms): 73 to 81 s each on 16 vCPUs (AMD EPYC, Intel Xeon).", "RPBE single point on a slab in our DFT code, with a search for lower electronic states, 2 runs (64 to 74 atoms): 50 to 128 s each on 16 vCPUs (AMD EPYC, Intel Xeon).", "searches for saddles and their ends with a learned potential, and not DFT (74 atoms): 19 s on one shared H100.", "rev-vdW-DF2 force constants of an adsorbate by finite differences in our DFT code, 2 runs (74 atoms): 634 to 1,289 s each on 16 vCPUs (Intel Xeon)."]}